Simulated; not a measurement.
{"formula": "Sr2CdZnO2Se2", "space_group": "P3m1", "property": "vacancy", "of": {"defect": "Cd vacancy", "charge": 0}, "method": {"name": "r²SCAN supercell, relaxed in a fixed cell", "program": "dft", "known_error": "In 25 pure metals the vacancy's energy was 0.3 eV from the measured one on average and up to 1.1 eV off, and five vacancies other than O's in compounds with a gap were 0.2 to 1.1 eV too low; no alloy or metallic compound was checked, and of magnetic compounds only two oxides, whose O vacancies were 0.3 and 0.9 eV too high."}, "notes": ["It is in a supercell of 72 atoms that repeats every 12.2 Å.", "In the compound the chemical potential of Cd is at most its element's, and wherever it is lower, the vacancy costs less by as much.", "Only the neutral defect was calculated, though in a crystal with a gap a charged one may cost less.", "The remaining notes are on the crystal's structure and ground state.", "The gap of an oxide of Zn, Cd, In or tetravalent Sn in r²SCAN is often half the real one."], "caution": "Some of these results are doubtful; see the notes after them.", "structure": {"cell": {"a": 4.071, "c": 12.198}, "sites": [["Sr", "1a", 0, 0, 0], ["Sr", "1b", "1/3", "2/3", 0.479], ["Cd", "1c", "2/3", "1/3", 0.7105], ["Zn", "1c", "2/3", "1/3", 0.21], ["O", "1c", "2/3", "1/3", 0.0558], ["O", "1c", "2/3", "1/3", 0.5362], ["Se", "1a", 0, 0, 0.2856], ["Se", "1b", "1/3", "2/3", 0.8091]], "relaxed_in": "r²SCAN", "starting_structure": "a calculated one from the Open Quantum Materials Database"}, "values": {"formation_energy_with_its_atom_put_in_its_element_eV": 3.36, "element_as": "hcp Cd (space group P6_3/mmc)", "change_of_net_moment_muB": 0.0}, "ground_state": {"method": "r²SCAN", "program": "dft", "energy_above_hull_meV_per_atom": 13, "magnetic_order": "none"}, "notes_on_the_results": {"notes": ["With no atom moved, it would take 4.44 eV in a run without spin, and perhaps far less with spin.", "Relaxing moves the nearest atom, O, by 0.39 Å inwards. The distances that shorten by 0.4 Å or more, to under 3.6 Å, are 1 O–Se from 4.07 to 1.84 Å, 1 Se–Sr from 4.03 to 3.17 Å and 2 Se–Se from 4.07 to 3.52 Å. One further Se atom moves by 1.6 Å.", "The crystal's gap in r²SCAN is 2.12 eV, and the vacancy leaves no level deep in it, and no free electrons or holes. Its filled levels lie up to about 0.2 eV above the valence band.", "A learned potential (PET-OMat) gave DFT its first guess. It also pushed the atoms around this vacancy to look for other minima, and the lowest that it reached in that way led DFT to the form that counts. Such a search can miss a still lower one. Two further starting structures for DFT had a new bond between two of the vacancy's anions. Those gave no clearly lower form. Also relaxed: the same site from its first guess, 0.61 eV higher (its largest move is Se's 0.25 Å); the same site from a starting structure with bonded anions, 0.75 eV higher (its largest move is Se's 0.90 Å and its shortest new contact is Se–Se at 2.45 Å)."]}, "run_times": {"this_property": ["The learned potential PET-OMat, relaxations of a supercell with a vacancy (71 atoms, 1 defect position): 42 s on 16 vCPUs (Intel Xeon).", "r²SCAN relaxation in a fixed cell, 6 runs (4 k-points): from 44 s (71 atoms, 5 steps) to 2.1 min (71 atoms, spin-polarised, 11 steps) on 16 vCPUs (Intel Xeon), summing to 6.2 min.", "r²SCAN single point, 9 runs (71 atoms): from 26 s to 76 s (both of those: 4 k-points, spin-polarised) on 16 vCPUs (Intel Xeon), summing to 7.6 min.", "r²SCAN single point, 3 runs: from 7 s (8 atoms, 36 k-points) to 52 s (71 atoms, 4 k-points) on 4 vCPUs (Intel Xeon), summing to 69 s.", "Together these used 3.9 vCPU-hours.", "Its runs, timed or not, include those on the perfect crystal, but not any shared ones behind its element's energy."]}}